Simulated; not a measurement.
{"series": "On fluorinated β-Ga₂O₃(010), with 11.6 F per nm², one Ga atom takes one Cl after another", "what_changes": "their number", "about": "These values are gathered from the members' own records, and the series may have further members that aren't given here. A pair of members is compared in the methods that have both. The methods disagree on it if two put it in opposite orders, each by more than any stated margin, and it's otherwise too close to tell if one is within that margin. Signs are counted likewise. A percentage is null where the mean size is within the margin. Agreement between methods doesn't show that they're right.", "quantities": [{"quantity": "the energy to take up the last ligand from its acid, in eV", "methods_and_checks": ["A model of a step in thermal atomic layer etching. Materials and reagents are varied systematically, so this pair needn't be a known or workable etch. Each value is the energy of its equation's right side less the left, so a large positive one is a very unfavourable step. What isn't in square brackets is a gas. Each gas is the one written molecule, though some would condense or form dimers, as those of Al and Ga do strongly. Plane-wave PAW DFT, with no zero-point terms. Learned potentials proposed the structures, r²SCAN+rVV10 converged them, and any other method is a single point on those. RPBE has no dispersion term, so can put a state that dispersion binds, as it does a large adsorbed molecule, far too high. This sort missed our check against the temperatures at which chlorosilanes and TiCl₄ begin to etch fluoride powders, which tests only an order. Over 17 cases, the energy of an atom's whole removal from one flat face in r²SCAN+rVV10 put 28 of 38 like pairs (74%) in the measured order, where the mark was 75% and chance gives 50%. Those cases rest on seven slabs, and no other ligand or sort of surface was tested. With two or more ligands on the atom, one search alone can miss a far lower form. "], "members": [{"member": "1", "note": "[surface] + HCl → [Ga with 1 Cl] + HF. The whole face can rebuild to a lower form.", "r²SCAN+rVV10": -0.38, "HSE06-D3(BJ)": -0.53, "rev-vdW-DF2": -0.39, "RPBE": -0.22, "ωB97M-V": -0.39}, {"member": "2", "note": "[Ga with 1 Cl] + HCl → [Ga with 2 Cl] + HF. By a learned potential, the surface with 2 Cl on its Ga atom and 2 F fewer is metastable by about 0.3 eV. The whole face can rebuild to a lower form.", "r²SCAN+rVV10": 0.0, "HSE06-D3(BJ)": -0.17, "rev-vdW-DF2": -0.05, "RPBE": 0.09, "ωB97M-V": -0.02}, {"member": "3", "note": "[Ga with 2 Cl] + HCl → [Ga with 3 Cl] + HF. With 3 Cl, the Ga atom has moved 5.1 Å from its site, and is already partly removed. By a learned potential, the surface with 3 Cl on its Ga atom and 3 F fewer is metastable by about 1.0 eV. The whole face can rebuild to a lower form.", "r²SCAN+rVV10": 0.6, "HSE06-D3(BJ)": 0.26, "rev-vdW-DF2": 0.31, "RPBE": -0.21, "ωB97M-V": 0.56}], "agreement": {"margin": 0.03, "all methods but RPBE": {"on_each_member's_sign": {"agree": 2, "disagree": 0, "too_close_to_tell": 1}, "on_each_pair's_order": {"agree": 3, "disagree": 0}}, "all methods": {"on_each_member's_sign": {"agree": 1, "disagree": 2}, "on_each_pair's_order": {"agree": 1, "disagree": 1, "too_close_to_tell": 1}}, "HSE06-D3(BJ) against r²SCAN+rVV10": {"on_each_member's_sign": {"agree": 2, "disagree": 0, "too_close_to_tell": 1}, "on_each_pair's_order": {"agree": 3, "disagree": 0}, "mean_difference": -0.22, "mean_absolute_difference_as_percent_of_the_mean_size": 67.3, "mean_absolute_difference_in_changes_between_members_as_percent_of_their_mean_size": 19.4}, "rev-vdW-DF2 against r²SCAN+rVV10": {"on_each_member's_sign": {"agree": 2, "disagree": 0, "too_close_to_tell": 1}, "on_each_pair's_order": {"agree": 3, "disagree": 0}, "mean_difference": -0.117, "mean_absolute_difference_as_percent_of_the_mean_size": 35.7, "mean_absolute_difference_in_changes_between_members_as_percent_of_their_mean_size": 28.6}, "ωB97M-V against r²SCAN+rVV10": {"on_each_member's_sign": {"agree": 2, "disagree": 0, "too_close_to_tell": 1}, "on_each_pair's_order": {"agree": 3, "disagree": 0}, "mean_difference": -0.0233, "mean_absolute_difference_as_percent_of_the_mean_size": 7.1, "mean_absolute_difference_in_changes_between_members_as_percent_of_their_mean_size": 3.1}, "RPBE against r²SCAN+rVV10": {"on_each_member's_sign": {"agree": 1, "disagree": 1, "too_close_to_tell": 1}, "on_each_pair's_order": {"agree": 1, "disagree": 1, "too_close_to_tell": 1}, "mean_difference": -0.187, "mean_absolute_difference_as_percent_of_the_mean_size": 108.2, "mean_absolute_difference_in_changes_between_members_as_percent_of_their_mean_size": 99.0}}}, {"quantity": "the energy for the atom to leave with its ligands, in eV", "methods_and_checks": ["A model of a step in thermal atomic layer etching. Materials and reagents are varied systematically, so this pair needn't be a known or workable etch. Each value is the energy of its equation's right side less the left, so a large positive one is a very unfavourable step. What isn't in square brackets is a gas. Each gas is the one written molecule, though some would condense or form dimers, as those of Al and Ga do strongly. Plane-wave PAW DFT, with no zero-point terms. Learned potentials proposed the structures, r²SCAN+rVV10 converged them, and any other method is a single point on those. RPBE has no dispersion term, so can put a state that dispersion binds, as it does a large adsorbed molecule, far too high. This sort missed our check against the temperatures at which chlorosilanes and TiCl₄ begin to etch fluoride powders, which tests only an order. Over 17 cases, the energy of an atom's whole removal from one flat face in r²SCAN+rVV10 put 28 of 38 like pairs (74%) in the measured order, where the mark was 75% and chance gives 50%. Those cases rest on seven slabs, and no other ligand or sort of surface was tested. With two or more ligands on the atom, one search alone can miss a far lower form. "], "members": [{"member": "1", "note": "[Ga with 1 Cl] → [vacancy] + GaF₂Cl. In r²SCAN+rVV10 the vacancy can heal by 1.2 eV. The whole face can rebuild to a lower form.", "r²SCAN+rVV10": 4.94, "HSE06-D3(BJ)": 4.41, "rev-vdW-DF2": 3.97, "RPBE": 2.03, "ωB97M-V": 4.86}, {"member": "2", "note": "[Ga with 2 Cl] → [vacancy] + GaFCl₂. By a learned potential, the surface with 2 Cl on its Ga atom and 2 F fewer is metastable by about 0.3 eV. In r²SCAN+rVV10 the vacancy can heal by 1.2 eV. The whole face can rebuild to a lower form.", "r²SCAN+rVV10": 4.56, "HSE06-D3(BJ)": 4.13, "rev-vdW-DF2": 3.65, "RPBE": 1.58, "ωB97M-V": 4.49}, {"member": "3", "note": "[Ga with 3 Cl] → [vacancy] + GaCl₃. With 3 Cl, the Ga atom has moved 5.1 Å from its site, and is already partly removed. By a learned potential, the surface with 3 Cl on its Ga atom and 3 F fewer is metastable by about 1.0 eV. In r²SCAN+rVV10 the vacancy can heal by 1.2 eV. The whole face can rebuild to a lower form.", "r²SCAN+rVV10": 3.6, "HSE06-D3(BJ)": 3.44, "rev-vdW-DF2": 3.0, "RPBE": 1.46, "ωB97M-V": 3.56}], "agreement": {"margin": 0.03, "all methods but RPBE": {"on_each_member's_sign": {"agree": 3, "disagree": 0}, "on_each_pair's_order": {"agree": 3, "disagree": 0}}, "all methods": {"on_each_member's_sign": {"agree": 3, "disagree": 0}, "on_each_pair's_order": {"agree": 3, "disagree": 0}}, "HSE06-D3(BJ) against r²SCAN+rVV10": {"on_each_member's_sign": {"agree": 3, "disagree": 0}, "on_each_pair's_order": {"agree": 3, "disagree": 0}, "mean_difference": -0.373, "mean_absolute_difference_as_percent_of_the_mean_size": 8.5, "mean_absolute_difference_in_changes_between_members_as_percent_of_their_mean_size": 27.6}, "rev-vdW-DF2 against r²SCAN+rVV10": {"on_each_member's_sign": {"agree": 3, "disagree": 0}, "on_each_pair's_order": {"agree": 3, "disagree": 0}, "mean_difference": -0.827, "mean_absolute_difference_as_percent_of_the_mean_size": 18.9, "mean_absolute_difference_in_changes_between_members_as_percent_of_their_mean_size": 27.6}, "ωB97M-V against r²SCAN+rVV10": {"on_each_member's_sign": {"agree": 3, "disagree": 0}, "on_each_pair's_order": {"agree": 3, "disagree": 0}, "mean_difference": -0.0633, "mean_absolute_difference_as_percent_of_the_mean_size": 1.5, "mean_absolute_difference_in_changes_between_members_as_percent_of_their_mean_size": 3.0}, "RPBE against r²SCAN+rVV10": {"on_each_member's_sign": {"agree": 3, "disagree": 0}, "on_each_pair's_order": {"agree": 3, "disagree": 0}, "mean_difference": -2.68, "mean_absolute_difference_as_percent_of_the_mean_size": 61.3, "mean_absolute_difference_in_changes_between_members_as_percent_of_their_mean_size": 62.7}}}, {"quantity": "the energy of the whole removal from this site, in eV", "methods_and_checks": ["A model of a step in thermal atomic layer etching. Materials and reagents are varied systematically, so this pair needn't be a known or workable etch. Each value is the energy of its equation's right side less the left, so a large positive one is a very unfavourable step. What isn't in square brackets is a gas. Each gas is the one written molecule, though some would condense or form dimers, as those of Al and Ga do strongly. Plane-wave PAW DFT, with no zero-point terms. Learned potentials proposed the structures, r²SCAN+rVV10 converged them, and any other method is a single point on those. RPBE has no dispersion term, so can put a state that dispersion binds, as it does a large adsorbed molecule, far too high. This sort missed our check against the temperatures at which chlorosilanes and TiCl₄ begin to etch fluoride powders, which tests only an order. Over 17 cases, the energy of an atom's whole removal from one flat face in r²SCAN+rVV10 put 28 of 38 like pairs (74%) in the measured order, where the mark was 75% and chance gives 50%. Those cases rest on seven slabs, and no other ligand or sort of surface was tested. With two or more ligands on the atom, one search alone can miss a far lower form. "], "members": [{"member": "1", "note": "[surface] + HCl → [vacancy] + GaF₂Cl + HF. In r²SCAN+rVV10 the vacancy can heal by 1.2 eV. The whole face can rebuild to a lower form.", "r²SCAN+rVV10": 4.55, "HSE06-D3(BJ)": 3.88, "rev-vdW-DF2": 3.58, "RPBE": 1.81, "ωB97M-V": 4.48}, {"member": "2", "note": "[surface] + 2 HCl → [vacancy] + GaFCl₂ + 2 HF. In r²SCAN+rVV10 the vacancy can heal by 1.2 eV. The whole face can rebuild to a lower form.", "r²SCAN+rVV10": 4.17, "HSE06-D3(BJ)": 3.43, "rev-vdW-DF2": 3.21, "RPBE": 1.45, "ωB97M-V": 4.08}, {"member": "3", "note": "[surface] + 3 HCl → [vacancy] + GaCl₃ + 3 HF. In r²SCAN+rVV10 the vacancy can heal by 1.2 eV. The whole face can rebuild to a lower form.", "r²SCAN+rVV10": 3.83, "HSE06-D3(BJ)": 3.01, "rev-vdW-DF2": 2.87, "RPBE": 1.13, "ωB97M-V": 3.72}], "agreement": {"margin": 0.03, "all methods but RPBE": {"on_each_member's_sign": {"agree": 3, "disagree": 0}, "on_each_pair's_order": {"agree": 3, "disagree": 0}}, "all methods": {"on_each_member's_sign": {"agree": 3, "disagree": 0}, "on_each_pair's_order": {"agree": 3, "disagree": 0}}, "HSE06-D3(BJ) against r²SCAN+rVV10": {"on_each_member's_sign": {"agree": 3, "disagree": 0}, "on_each_pair's_order": {"agree": 3, "disagree": 0}, "mean_difference": -0.743, "mean_absolute_difference_as_percent_of_the_mean_size": 17.8, "mean_absolute_difference_in_changes_between_members_as_percent_of_their_mean_size": 20.8}, "rev-vdW-DF2 against r²SCAN+rVV10": {"on_each_member's_sign": {"agree": 3, "disagree": 0}, "on_each_pair's_order": {"agree": 3, "disagree": 0}, "mean_difference": -0.963, "mean_absolute_difference_as_percent_of_the_mean_size": 23.0, "mean_absolute_difference_in_changes_between_members_as_percent_of_their_mean_size": 1.4}, "ωB97M-V against r²SCAN+rVV10": {"on_each_member's_sign": {"agree": 3, "disagree": 0}, "on_each_pair's_order": {"agree": 3, "disagree": 0}, "mean_difference": -0.09, "mean_absolute_difference_as_percent_of_the_mean_size": 2.2, "mean_absolute_difference_in_changes_between_members_as_percent_of_their_mean_size": 5.6}, "RPBE against r²SCAN+rVV10": {"on_each_member's_sign": {"agree": 3, "disagree": 0}, "on_each_pair's_order": {"agree": 3, "disagree": 0}, "mean_difference": -2.72, "mean_absolute_difference_as_percent_of_the_mean_size": 65.0, "mean_absolute_difference_in_changes_between_members_as_percent_of_their_mean_size": 5.6}}}, {"quantity": "the energy to take up the last ligand from another reagent, in eV", "methods_and_checks": ["A model of a step in thermal atomic layer etching. Materials and reagents are varied systematically, so this pair needn't be a known or workable etch. Each value is the energy of its equation's right side less the left, so a large positive one is a very unfavourable step. What isn't in square brackets is a gas. Each gas is the one written molecule, though some would condense or form dimers, as those of Al and Ga do strongly. Plane-wave PAW DFT, with no zero-point terms. Learned potentials proposed the structures, r²SCAN+rVV10 converged them, and any other method is a single point on those. RPBE has no dispersion term, so can put a state that dispersion binds, as it does a large adsorbed molecule, far too high. This sort missed our check against the temperatures at which chlorosilanes and TiCl₄ begin to etch fluoride powders, which tests only an order. Over 17 cases, the energy of an atom's whole removal from one flat face in r²SCAN+rVV10 put 28 of 38 like pairs (74%) in the measured order, where the mark was 75% and chance gives 50%. Those cases rest on seven slabs, and no other ligand or sort of surface was tested. With two or more ligands on the atom, one search alone can miss a far lower form. "], "members": [{"member": "1", "note": "[surface] + SiCl₄ → [Ga with 1 Cl] + SiFCl₃. The whole face can rebuild to a lower form.", "r²SCAN+rVV10": -0.93, "HSE06-D3(BJ)": -0.97, "rev-vdW-DF2": -0.86, "RPBE": -0.68, "ωB97M-V": -0.91}, {"member": "2", "note": "[Ga with 1 Cl] + SiCl₄ → [Ga with 2 Cl] + SiFCl₃. By a learned potential, the surface with 2 Cl on its Ga atom and 2 F fewer is metastable by about 0.3 eV. The whole face can rebuild to a lower form.", "r²SCAN+rVV10": -0.54, "HSE06-D3(BJ)": -0.6, "rev-vdW-DF2": -0.53, "RPBE": -0.37, "ωB97M-V": -0.54}, {"member": "3", "note": "[Ga with 2 Cl] + SiCl₄ → [Ga with 3 Cl] + SiFCl₃. With 3 Cl, the Ga atom has moved 5.1 Å from its site, and is already partly removed. By a learned potential, the surface with 3 Cl on its Ga atom and 3 F fewer is metastable by about 1.0 eV. The whole face can rebuild to a lower form.", "r²SCAN+rVV10": 0.06, "HSE06-D3(BJ)": -0.17, "rev-vdW-DF2": -0.17, "RPBE": -0.67, "ωB97M-V": 0.04}], "agreement": {"margin": 0.03, "all methods but RPBE": {"on_each_member's_sign": {"agree": 2, "disagree": 1}, "on_each_pair's_order": {"agree": 3, "disagree": 0}}, "all methods": {"on_each_member's_sign": {"agree": 2, "disagree": 1}, "on_each_pair's_order": {"agree": 1, "disagree": 1, "too_close_to_tell": 1}}, "HSE06-D3(BJ) against r²SCAN+rVV10": {"on_each_member's_sign": {"agree": 2, "disagree": 1}, "on_each_pair's_order": {"agree": 3, "disagree": 0}, "mean_difference": -0.11, "mean_absolute_difference_as_percent_of_the_mean_size": 21.6, "mean_absolute_difference_in_changes_between_members_as_percent_of_their_mean_size": 19.2}, "rev-vdW-DF2 against r²SCAN+rVV10": {"on_each_member's_sign": {"agree": 2, "disagree": 1}, "on_each_pair's_order": {"agree": 3, "disagree": 0}, "mean_difference": -0.05, "mean_absolute_difference_as_percent_of_the_mean_size": 20.3, "mean_absolute_difference_in_changes_between_members_as_percent_of_their_mean_size": 30.3}, "ωB97M-V against r²SCAN+rVV10": {"on_each_member's_sign": {"agree": 3, "disagree": 0}, "on_each_pair's_order": {"agree": 3, "disagree": 0}, "mean_difference": 0.0, "mean_absolute_difference_as_percent_of_the_mean_size": 2.6, "mean_absolute_difference_in_changes_between_members_as_percent_of_their_mean_size": 4.0}, "RPBE against r²SCAN+rVV10": {"on_each_member's_sign": {"agree": 2, "disagree": 1}, "on_each_pair's_order": {"agree": 1, "disagree": 1, "too_close_to_tell": 1}, "mean_difference": -0.103, "mean_absolute_difference_as_percent_of_the_mean_size": 75.2, "mean_absolute_difference_in_changes_between_members_as_percent_of_their_mean_size": 99.0}}}, {"quantity": "the energy of the whole removal from this site by that reagent, in eV", "methods_and_checks": ["A model of a step in thermal atomic layer etching. Materials and reagents are varied systematically, so this pair needn't be a known or workable etch. Each value is the energy of its equation's right side less the left, so a large positive one is a very unfavourable step. What isn't in square brackets is a gas. Each gas is the one written molecule, though some would condense or form dimers, as those of Al and Ga do strongly. Plane-wave PAW DFT, with no zero-point terms. Learned potentials proposed the structures, r²SCAN+rVV10 converged them, and any other method is a single point on those. RPBE has no dispersion term, so can put a state that dispersion binds, as it does a large adsorbed molecule, far too high. This sort missed our check against the temperatures at which chlorosilanes and TiCl₄ begin to etch fluoride powders, which tests only an order. Over 17 cases, the energy of an atom's whole removal from one flat face in r²SCAN+rVV10 put 28 of 38 like pairs (74%) in the measured order, where the mark was 75% and chance gives 50%. Those cases rest on seven slabs, and no other ligand or sort of surface was tested. With two or more ligands on the atom, one search alone can miss a far lower form. "], "members": [{"member": "1", "note": "[surface] + SiCl₄ → [vacancy] + GaF₂Cl + SiFCl₃. In r²SCAN+rVV10 the vacancy can heal by 1.2 eV. The whole face can rebuild to a lower form.", "r²SCAN+rVV10": 4.01, "HSE06-D3(BJ)": 3.44, "rev-vdW-DF2": 3.1, "RPBE": 1.35, "ωB97M-V": 3.95}, {"member": "2", "note": "[surface] + 2 SiCl₄ → [vacancy] + GaFCl₂ + 2 SiFCl₃. In r²SCAN+rVV10 the vacancy can heal by 1.2 eV. The whole face can rebuild to a lower form.", "r²SCAN+rVV10": 3.09, "HSE06-D3(BJ)": 2.56, "rev-vdW-DF2": 2.25, "RPBE": 0.53, "ωB97M-V": 3.04}, {"member": "3", "note": "[surface] + 3 SiCl₄ → [vacancy] + GaCl₃ + 3 SiFCl₃. In r²SCAN+rVV10 the vacancy can heal by 1.2 eV. The whole face can rebuild to a lower form.", "r²SCAN+rVV10": 2.2, "HSE06-D3(BJ)": 1.7, "rev-vdW-DF2": 1.43, "RPBE": -0.26, "ωB97M-V": 2.15}], "agreement": {"margin": 0.03, "all methods but RPBE": {"on_each_member's_sign": {"agree": 3, "disagree": 0}, "on_each_pair's_order": {"agree": 3, "disagree": 0}}, "all methods": {"on_each_member's_sign": {"agree": 2, "disagree": 1}, "on_each_pair's_order": {"agree": 3, "disagree": 0}}, "HSE06-D3(BJ) against r²SCAN+rVV10": {"on_each_member's_sign": {"agree": 3, "disagree": 0}, "on_each_pair's_order": {"agree": 3, "disagree": 0}, "mean_difference": -0.533, "mean_absolute_difference_as_percent_of_the_mean_size": 17.2, "mean_absolute_difference_in_changes_between_members_as_percent_of_their_mean_size": 3.9}, "rev-vdW-DF2 against r²SCAN+rVV10": {"on_each_member's_sign": {"agree": 3, "disagree": 0}, "on_each_pair's_order": {"agree": 3, "disagree": 0}, "mean_difference": -0.84, "mean_absolute_difference_as_percent_of_the_mean_size": 27.1, "mean_absolute_difference_in_changes_between_members_as_percent_of_their_mean_size": 7.7}, "ωB97M-V against r²SCAN+rVV10": {"on_each_member's_sign": {"agree": 3, "disagree": 0}, "on_each_pair's_order": {"agree": 3, "disagree": 0}, "mean_difference": -0.0533, "mean_absolute_difference_as_percent_of_the_mean_size": 1.7, "mean_absolute_difference_in_changes_between_members_as_percent_of_their_mean_size": 0.6}, "RPBE against r²SCAN+rVV10": {"on_each_member's_sign": {"agree": 2, "disagree": 1}, "on_each_pair's_order": {"agree": 3, "disagree": 0}, "mean_difference": -2.56, "mean_absolute_difference_as_percent_of_the_mean_size": 82.6, "mean_absolute_difference_in_changes_between_members_as_percent_of_their_mean_size": 11.0}}}]}